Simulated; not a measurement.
{"formula": "Rb2KCaCl5", "space_group": "Immm", "property": "spin–orbit splittings at the band edges", "method": {"name": "r²SCAN with spin–orbit coupling", "program": "dft", "known_error": "In our tests on 11 semiconductors with no atom heavier than tellurium, r²SCAN's split-off energies were typically 5% under the measured ones (in Carrier and Wei, arXiv:cond-mat/0403409), while its gaps are usually too narrow, and its spin splittings have had only one test against measurement (Sakano et al., arXiv:1205.3005)."}, "notes": ["The bands, and so the gap, were made self-consistent with spin–orbit coupling, with no atom moved.", "The crystal has an inversion, which with time reversal keeps every level twofold, so no band's spins are split.", "Coordinates of k are in the reciprocal axes of the conventional cell.", "The remaining notes are on the crystal's structure and ground state.", "The gap of a halide in r²SCAN+rVV10 is typically 25 to 35% too narrow, by our tests."], "values": {"r²SCAN_gap_without_the_coupling_eV": 5.1, "r²SCAN_gap_with_the_coupling_eV": 5.09, "valence_top_at": "zone-boundary point k = (0, 0, 1)", "conduction_bottom_at": "Γ", "valence_spin_splitting_meV": 0, "valence_spin_splitting_coefficient_α_eV_Å": 0, "conduction_spin_splitting_meV": 0, "conduction_spin_splitting_coefficient_α_eV_Å": 0}, "structure": {"cell": {"a": 5.168, "b": 7.435, "c": 15.597}, "sites": [["Rb", "4i", 0, 0, 0.2933], ["K", "2b", 0, 0.5, 0.5], ["Ca", "2d", 0.5, 0, 0.5], ["Cl", "2c", 0.5, 0.5, 0], ["Cl", "8l", 0, 0.2469, 0.1251]], "relaxed_in": "r²SCAN+rVV10", "starting_structure": "a calculated one from the Alexandria database"}, "ground_state": {"method": "r²SCAN+rVV10", "program": "dft", "energy_above_hull_meV_per_atom": 74, "magnetic_order": "none"}, "notes_on_the_results": {"notes": ["Without the coupling, neither edge is a threefold level that lies clear of the other bands, so no split-off energy is given."]}, "run_times": {"this_property": ["r²SCAN single point, 2 runs (9 atoms): 13 s (45 k-points) and 19 s (135 k-points) on 4 vCPUs (Intel Xeon).", "r²SCAN single point with band energies, 2 runs (9 atoms, 45 k-points): 10 s (bands at 8 k-points) and 35 s (bands at 61 k-points) on 4 vCPUs (Intel Xeon).", "r²SCAN+SOC single point with band energies (9 atoms, 45 k-points, with a search for the band edges over many further k-points): 13 s on 16 vCPUs (Intel Xeon).", "Together these used 8.6 vCPU-minutes."]}}